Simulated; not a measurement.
{"formula": "AgSn3Te4", "space_group": "P2/c", "property": "electric field gradients and quadrupole couplings", "method": {"name": "r²SCAN+rVV10", "program": "dft", "known_error": "In our tests on 74 crystals, 83 quadrupole couplings of various elements lay typically 10% from the measured ones, and within 25% four times in five, though small ones can be far off."}, "notes": ["The gradients are for atoms at rest. Vzz is the tensor's principal value of largest size. A site's number counts its element's sites in the structure's order.", "Spin–orbit coupling is left out, which can move the gradients at and beside Sn and Te. In our tests it moved some heavy elements' by next to nothing, and Bi's in Bi₂Se₃ by over half."], "caution": "Some of these results are doubtful; see the notes after them.", "structure": {"cell": {"a": 7.548, "b": 8.741, "c": 7.572, "beta": 109.79}, "sites": [["Ag", "2e", 0, 0.1244, 0.25], ["Sn", "2e", 0, 0.6276, 0.25], ["Sn", "2f", 0.5, 0.3717, 0.25], ["Sn", "2f", 0.5, 0.8778, 0.25], ["Te", "4g", 0.2407, 0.1204, 0.9997], ["Te", "4g", 0.2441, 0.3686, 0.4947]], "relaxed_in": "r²SCAN+rVV10", "starting_structure": "a calculated one from the Alexandria database"}, "values": {"sites": {"Ag": {"Vzz_1e21_V_per_m2": 0.23, "asymmetry": 0.18, "Vzz_axis": "at 51° to its shortest bond (to Te)"}, "Sn1": {"Vzz_1e21_V_per_m2": null}, "Sn2": {"Vzz_1e21_V_per_m2": -0.23, "asymmetry": 0.3}, "Sn3": {"Vzz_1e21_V_per_m2": -0.81, "asymmetry": 0.92}, "Te1": {"Vzz_1e21_V_per_m2": 7.47, "asymmetry": 0.55}, "Te2": {"Vzz_1e21_V_per_m2": -7.24, "asymmetry": 0.21}}}, "ground_state": {"method": "r²SCAN+rVV10", "program": "dft", "energy_above_hull_meV_per_atom": 18, "magnetic_order": "none"}, "notes_on_the_results": {"notes": ["In 10²¹ V/m², Vzz comes out as +0.66 (asymmetry 0.22) at Sn1. That isn't given as a value, since it changes much with the k-points.", "At Ag, a coarser mesh of k-points changes the gradient by 25%.", "By Löwdin's projections, Ag's d orbitals hold 9.89 electrons, and dxy + dx²−y² − (dxz + dyz)/2 − dz² is 0.00, with z along the axis of Vzz. These counts move charge from anions to cations, so they compare only between sites with like neighbours, and to about 0.03 electron. A positive imbalance makes Vzz more positive, but uneven p orbitals, which aren't counted, often outweigh it.", "At Sn2, Sn3, Te1 and Te2, a coarser mesh of k-points may change the gradient by up to a quarter, or by 0.04 × 10²¹ V/m² where it is small.", "Where the asymmetry is near 1, Vzz's sign and axis say little."]}, "run_times": {"this_property": ["r²SCAN+rVV10 single point with electric field gradients, 2 runs (16 atoms): 37 s (192 k-points) and 74 s (432 k-points) on 16 vCPUs (Intel Xeon).", "r²SCAN+rVV10 single point (16 atoms, 192 k-points): 19 s on 16 vCPUs (AMD EPYC).", "Together these used 35 vCPU-minutes."]}}